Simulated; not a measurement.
{"formula": "AlPO4", "space_group": "P6_3mc", "property": "dielectric response", "method": {"name": "r²SCAN perturbation theory, at 0 K", "program": "dft", "known_error": "In our tests against measurements, in r²SCAN, electronic permittivities of main-group and closed-shell compounds were typically 4% too high (65 crystals)."}, "notes": ["The indices and the reflectance, at normal incidence, hold well below the gap and above the vibrations, and the polarisability is by Clausius and Mossotti's relation. A single permittivity is a mean over directions, and the single index and the reflectance follow from the mean electronic permittivity. The principal indices are listed lowest first, and the birefringence is their spread.", "Tensors have x along a and y in the plane of a and b, and a Born tensor is that of the atom at its site's listed position, with a row for each direction of the field. An element's sites are numbered in the structure's order.", "The listed frequencies are harmonic, at Γ and transverse, with each degenerate set given once, and a negative one is imaginary. Stability away from Γ wasn't calculated.", "The remaining notes are on the crystal's structure and ground state.", "The gap in r²SCAN is typically 20 to 30% too narrow, by our tests."], "caution": "The crystal's structure or ground state is in some doubt; see the notes after the results.", "structure": {"cell": {"a": 5.299, "c": 8.641}, "sites": [["Al", "2b", "1/3", "2/3", 0], ["P", "2b", "1/3", "2/3", 0.3753], ["O", "2b", "1/3", "2/3", 0.1996], ["O", "6c", 0.4893, 0.5107, 0.4339]], "relaxed_in": "r²SCAN", "starting_structure": "a calculated one from the Materials Project"}, "values": {"static_permittivity": null, "electronic_permittivity": 1.95, "ionic_permittivity": null, "refractive_index": 1.4, "principal_refractive_indices": [1.396, 1.396, 1.398], "birefringence": 0.002, "reflectance_below_the_gap": 0.027, "electronic_polarisability_Å3_per_formula_unit": 6.04, "static_permittivity_tensor": null, "electronic_permittivity_tensor": [[1.95, 0, 0], [0, 1.95, 0], [0, 0, 1.96]], "born_charges_e": [{"site": "Al", "mean": 2.97, "tensor": [[2.97, 0, 0], [0, 2.97, 0], [0, 0, 2.98]]}, {"site": "P", "mean": 3.69, "tensor": [[3.69, 0, 0], [0, 3.69, 0], [0, 0, 3.7]]}, {"site": "O1", "mean": -1.67, "tensor": [[-0.98, 0, 0], [0, -0.98, 0], [0, 0, -3.04]]}, {"site": "O2", "mean": -1.66, "tensor": [[-2.35, 0.8, -0.55], [0.8, -1.43, 0.32], [-0.56, 0.32, -1.21]]}], "infrared_active_frequencies_cm-1": [-82, 385, 422, 424, 704, 705, 1154, 1154, 1196], "permittivity_that_each_adds": null, "other_optical_frequencies_cm-1": [-84, -83, -39, 197, 295, 360, 411, 449, 667, 706, 1154, 1213, 1283], "highest_polar_longitudinal_frequency_cm-1": 1289}, "measured": ["Measured on AlPO4 (P3221): electronic permittivity 2.32 (in the basal plane, optical value quoted from Weber's handbook).", "Measured on AlPO4 (P3221): electronic permittivity 2.35 (along c, optical value quoted from Weber's handbook).", "Measured on AlPO4 (berlinite, hexagonal, P3121): refractive index 1.529 (at 589 nm).", "Measured on AlPO4 (berlinite, P3121): refractive index 1.524 (at 589 nm).", "Measured on AlPO4 (berlinite): refractive index 1.529 (at 589 nm, single tabulated index)."], "ground_state": {"method": "r²SCAN", "program": "dft", "energy_above_hull_meV_per_atom": 25, "magnetic_order": "none"}, "notes_on_the_results": {"notes": ["The static permittivity is too unsure to count as a result. A vibration at Γ is imaginary, at 84i cm⁻¹, so in r²SCAN the crystal would distort, unless zero-point motion or heat holds it. The ions' response holds only at a minimum. Moving the atoms along the vibration at 84i cm⁻¹ would lower the space group to P31c. From the electrons and the real vibrations alone, the static permittivity would be 3.47 in the plane of a and b and 3.50 along c, with a mean of 3.48.", "The lowest optical vibration's kinetic energy is 100% O, and the highest one's 71% O and 29% P.", "By site, the lowest vibration's kinetic energy is 100% O2.", "The remaining notes are on the crystal's structure and ground state.", "The crystal lies 25 meV per atom above another structure of this formula, a measured one (COD 9010367) in space group P3_121."]}, "run_times": {"this_property": ["r²SCAN DFPT Γ-point phonons, permittivity and Born charges with their ground state (12 atoms, 75 k-points, further k-points of its own for the field's response): 19 s on 16 vCPUs (Intel Xeon)."]}}